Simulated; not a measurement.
{"formula": "MnGa4", "space_group": "Im-3m", "property": "relaxed structure and ground state", "method": {"name": "optB88-vdW", "program": "VASP 6.6.1", "in_general": "The crystal is relaxed with density functional theory in VASP, a plane-wave PAW code, using optB88-vdW, a nonlocal van der Waals functional, with spin. DFT starts from a learned potential's guess (PET-MAD or PET-OMat) where that lies near the starting structure, and from the starting structure too where the guess goes far. A few collinear magnetic orders are tried wherever a moment survives, and the relaxation keeps the starting symmetry unless such an order lowers it. All this is at 0 K, for perfectly ordered crystals, without zero-point energy, spin–orbit coupling or a Hubbard U. VASP gives the energies, forces and stresses, and our own optimiser moves the atoms and the cell, with the stress corrected for the finite cutoff.", "caveats": ["This functional's exchange is a GGA's, which makes a magnetic insulator's gap far too narrow, or closes it. In our test rev-vdW-DF2 gave NiCl₂ 1.0 eV, where HSE06 gave 4.2."]}, "notes": ["This functional's exchange is a GGA's, which makes a magnetic insulator's gap far too narrow, or closes it. In our test rev-vdW-DF2 gave NiCl₂ 1.0 eV, where HSE06 gave 4.2."], "values": {"volume_Å3_per_atom": 17.63, "density_g_per_cm3": 6.29, "formation_energy_eV_per_atom": -0.177, "band_gap_eV": 0.0, "magnetic_order": "antiferromagnetic", "net_spin_moment_μB_per_formula_unit": 0.0, "largest_atomic_spin_moment_μB": 1.2}, "structure": {"cell": {"a": 5.607}, "sites": [["Mn", "2a", 0, 0, 0], ["Ga", "8c", 0.25, 0.25, 0.25]], "relaxed_in": "optB88-vdW", "starting_structure": "a calculated one from the Materials Project", "before_relaxation": {"space_group": "Im-3m", "cell": {"a": 5.544}, "sites": [["Mn", "2a", 0, 0, 0], ["Ga", "8c", 0.25, 0.25, 0.25]]}}, "notes_on_the_results": {"notes": ["Relaxed MnGa₄: space group Im-3m, 5 atoms in the primitive cell, 17.63 Å³ per atom, 6.29 g/cm³", "Neighbours: Mn has 8 Ga at 2.43 Å [cube]. Ga has 2 Mn at 2.43 Å (180° apart) and 6 Ga at 2.80 Å.", "Formation energy: −0.177 eV per atom, from antiferromagnetic γ-Mn (space group I4/mmm, not its usual form) and α-Ga (space group Cmce).", "Magnetism: antiferromagnetic, with no net moment. Spins are opposed in all of the Mn–Mn pairs at 4.86 Å and in none at 5.61 Å. The spins form alternating (100) layers, 2.8 Å apart. The moments within atomic spheres, whose radii are about 0.4 of each atom's shortest bond and so grow with it, are Mn ±1.20 μB.", "This is the lowest state found from eight collinear starts. On the structure relaxed from parallel spins, rougher runs with fewer k-points give the states these energies in meV per Mn, by the share of Mn–Mn pairs that are opposed: this order (all at 4.85 Å), −47; parallel (0.6 μB on Mn), 0; half at 4.85 Å (0.4 μB on Mn), +25; no moments, +36. With each relaxed and with the full k-points, this state lies 47 meV per Mn below parallel spins.", "Band gap (optB88-vdW): none, so it is a metal. The density of states at the Fermi level, averaged over about 0.1 eV, is 0.30 per eV per atom."]}, "run_times": {"this_calculation": ["VASP, optB88-vdW single point, 13 runs: from 23 s (5 atoms, 4×4×4 k-mesh, spin-polarised, light settings) to 2.8 min (10 atoms, 128 k-points, spin-polarised, light settings) on 16 vCPUs, summing to 15 min.", "VASP, optB88-vdW single point (20 atoms, 4×4×4 k-mesh, spin-polarised, light settings): 2.3 min on 32 vCPUs (AMD EPYC).", "The learned potential PET-OMat, finite-difference Hessian to precondition DFT's relaxation, 3 runs: from 8 s (5 atoms) to 13 s (10 atoms) on 4 vCPUs (Intel Xeon), summing to 30 s.", "VASP, optB88-vdW relaxation, 3 runs (spin-polarised): from 1.7 min (5 atoms, 6×6×6 k-mesh, 3 steps) to 5.1 min (10 atoms, 5×5×5 k-mesh, 5 steps) on 16 vCPUs (Intel Xeon), summing to 8.8 min.", "VASP, optB88-vdW single point with band energies (10 atoms, 256 k-points, bands at 48 k-points, spin-polarised): 2.6 min on 16 vCPUs (Intel Xeon).", "Together these used 8.2 vCPU-hours."]}}